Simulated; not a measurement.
{"formula": "C14H10BrNO2", "space_group": "Cc", "property": "relaxed structure and formation energy", "method": {"name": "r²SCAN+rVV10", "program": "dft", "known_error": "On molecular and organic crystals with hydrogen in our tests, none with a Hubbard U, it put 14 formation energies 0.1 eV per atom below their measured enthalpies, and made volumes 5% too small, on average. Its competing phases and elements may have used any of our builds. Put on one zero, their energies agreed within 0.13 meV per atom in nine of ten, but about one magnetic run in fifty ended in another state."}, "notes": ["The hull is built from a list of measured and predicted phases of these elements, in the same method. Most of those were relaxed by a learned potential and then loosely by DFT, which in a few left the potential's cell as it was.", "The formation energy leaves out zero-point energy, which matters with so much hydrogen, and in our tests those of compounds rich in N–H bonds lay 0.06 to 0.19 eV per atom below their measured enthalpies.", "The cohesive energy is relative to free atoms, and not to free molecules.", "An organic compound can lie far above the hull and still keep, since its bonds change only over high barriers.", "The groups are judged by their atoms' distances, and leave out bonds to metals.", "A label such as C1 counts that element's sites, in the structure's order.", "The formation energy is relative to graphite, H₂ molecules, O₂ molecules, N₂ molecules and solid Br₂.", "Our list of phases has no other structure of this formula, so none was compared.", "In a crystal of molecules, the gap in r²SCAN+rVV10 was typically 35 to 45% narrower than by G₀W₀ in our tests."], "structure": {"cell": {"a": 9.208, "b": 22.428, "c": 7.001, "beta": 124.46}, "sites": [["C", "4a", 0, 0.0027, 0], ["C", "4a", 0.0046, 0.3583, 0.684], ["C", "4a", 0.0018, 0.0644, 0.9879], ["C", "4a", 0.1471, 0.2744, 0.0374], ["C", "4a", 0.1561, 0.3272, 0.7471], ["C", "4a", 0.1722, 0.0201, 0.5681], ["C", "4a", 0.1779, 0.0842, 0.046], ["C", "4a", 0.2013, 0.4956, 0.3766], ["C", "4a", 0.2026, 0.4334, 0.364], ["C", "4a", 0.2293, 0.2854, 0.9248], ["C", "4a", 0.3511, 0.4715, 0.9458], ["C", "4a", 0.3535, 0.4024, 0.421], ["C", "4a", 0.4209, 0.1518, 0.2974], ["C", "4a", 0.497, 0.1945, 0.4752], ["H", "4a", 0.0813, 0.4822, 0.8304], ["H", "4a", 0.0826, 0.4091, 0.3072], ["H", "4a", 0.172, 0.1026, 0.897], ["H", "4a", 0.1982, 0.2415, 0.1734], ["H", "4a", 0.2178, 0.3362, 0.6565], ["H", "4a", 0.2476, 0.1165, 0.3633], ["H", "4a", 0.3493, 0.2618, 0.9782], ["H", "4a", 0.3517, 0.4233, 0.9551], ["H", "4a", 0.3536, 0.3541, 0.4098], ["H", "4a", 0.4514, 0.1088, 0.0466], ["O", "4a", 0.2243, 0.0713, 0.5987], ["O", "4a", 0.2747, 0.0264, 0.0928], ["N", "4a", 0.2663, 0.1233, 0.235], ["Br", "4a", 0.3895, 0.2117, 0.6346]], "relaxed_in": "r²SCAN+rVV10", "before_relaxation": {"source": "a measured one from the Crystallography Open Database", "space_group": "Cc", "cell": {"a": 9.249, "b": 22.943, "c": 7.185, "beta": 124.16}, "sites": [["C", "4a", 0, 0.0048, 0], ["C", "4a", 0.0012, 0.3572, 0.6858], ["C", "4a", 0.0034, 0.0646, 0.9893], ["C", "4a", 0.1335, 0.2751, 0.0225], ["C", "4a", 0.1476, 0.3258, 0.7445], ["C", "4a", 0.1728, 0.0178, 0.5711], ["C", "4a", 0.1795, 0.084, 0.05], ["C", "4a", 0.205, 0.4932, 0.3778], ["C", "4a", 0.2066, 0.4333, 0.3653], ["C", "4a", 0.2152, 0.2845, 0.9146], ["C", "4a", 0.3519, 0.4747, 0.9452], ["C", "4a", 0.3551, 0.4031, 0.4214], ["C", "4a", 0.416, 0.1517, 0.2933], ["C", "4a", 0.4872, 0.1932, 0.464], ["H", "4a", 0.103, 0.4878, 0.84], ["H", "4a", 0.105, 0.4126, 0.3177], ["H", "4a", 0.1674, 0.1026, 0.9192], ["H", "4a", 0.177, 0.2472, 0.1357], ["H", "4a", 0.2018, 0.3324, 0.6697], ["H", "4a", 0.2214, 0.1278, 0.3112], ["H", "4a", 0.3148, 0.2635, 0.9548], ["H", "4a", 0.3517, 0.4342, 0.9535], ["H", "4a", 0.3555, 0.3626, 0.4139], ["H", "4a", 0.4581, 0.1151, 0.0721], ["O", "4a", 0.2239, 0.067, 0.5998], ["O", "4a", 0.275, 0.028, 0.0977], ["N", "4a", 0.2645, 0.1223, 0.2333], ["Br", "4a", 0.3765, 0.2087, 0.6157]]}}, "values": {"formation_energy_eV_per_atom": -0.124, "energy_above_hull_meV_per_atom": 256, "cohesive_energy_eV_per_atom": 5.24, "band_gap_eV": 3.03, "gap_is_direct": false, "least_direct_gap_eV": 3.07, "density_g_per_cm3": 1.69, "volume_Å3_per_atom": 10.64, "magnetic_order": "none", "covalent_groups_of_non_metals_per_formula_unit": {"C14H10BrNO2": 1}, "dimensions_of_bonding": 0, "is_polar": true, "nearest_neighbours_Å": {"H–N": 1.02, "C–H": 1.08, "C–O": 1.21, "C–C": 1.38, "C–N": 1.39, "C–Br": 1.9}, "neighbours": {"C1 and C3": "3 C at 1.38 to 1.50 Å", "C2, C4, C5, C8, C9, C10, C11 and C12": "1 H at 1.08 to 1.09 Å and 2 C at 1.38 to 1.40 Å (C–C–C 117 to 121°)", "C6": "2 O at 1.21 and 1.35 Å and 1 C at 1.47 Å", "C7": "1 H at 1.09 Å, 1 N at 1.40 Å, 1 C at 1.50 Å and 1 O at 1.50 Å", "C13": "1 N at 1.39 Å and 2 C at 1.40 Å", "C14": "2 C at 1.38 and 1.40 Å (122° apart) and 1 Br at 1.90 Å", "H1, H2, H3, H4, H5, H7, H8, H9 and H10": "1 C at 1.08 to 1.09 Å", "H6": "1 N at 1.02 Å, facing 1 O at 2.05 Å (N–H···O 159°)", "O1": "1 C at 1.21 Å", "O2": "2 C at 1.35 and 1.50 Å (111° apart)", "N": "1 H at 1.02 Å and 2 C at 1.39 and 1.40 Å (C–N–C 122°)", "Br": "1 C at 1.90 Å"}, "lowest_mixture_of_other_formulas": [{"formula": "C", "share_of_atoms": 0.482}, {"formula": "H2O", "space_group": "R-3", "share_of_atoms": 0.214, "formation_energy_eV_per_atom": -1.067, "structure_is_from": "the Materials Project"}, {"formula": "NH4Br", "space_group": "P-43m", "share_of_atoms": 0.214, "formation_energy_eV_per_atom": -0.6, "structure_is_from": "the Materials Project"}, {"formula": "CH4", "space_group": "I-43m", "share_of_atoms": 0.089, "formation_energy_eV_per_atom": -0.258, "structure_is_from": "the Materials Project"}], "energy_above_that_mixture_meV_per_atom": 256}, "measured": ["Measured at 296 K: a = 9.249 Å, b = 22.943 Å, c = 7.185 Å and β = 124.16° (Acta Crystallographica E, 2007; COD 2216207). The relaxed volume is 5.5% smaller. In the measured cell, the relaxed fractional coordinates put every atom but H within 0.13 Å of its measured place, and every H within 0.40 Å. A measured place of H is often rough, above all where it was found with X-rays, which hardly see H and put it too near the atom that it is bonded to."], "notes_on_the_results": {"notes": ["DFT reaches this structure both by itself and after a learned potential has taken the relaxation's first steps. No distortion of lower symmetry was looked for, except any that an order of spins or orbitals brings, so the crystal may be unstable against one.", "Its volume ends 5% smaller than in the measured structure from which it began. The calculation leaves out thermal and zero-point expansion.", "The strongest bonds, judged by their lengths, form separate C₁₄H₁₀O₂NBr groups, and the shortest contact between those is H–O at 2.05 Å. Between atoms other than H it is O–N at 3.02 Å.", "No moments survive from a start with parallel spins.", "The band gap is indirect, from the zone-boundary point k = (0.5, 0.5, −0.5) to the zone-boundary point k = (0, 1, 0). The least direct gap lies at a point near k = (0.28, 1, −0.37). Here k is in the reciprocal axes of the conventional cell."]}, "run_times": {"relaxation_and_ground_state": ["The learned potential PET-MAD, first guess at the structure, which DFT may not use (56 atoms): 35 s on 4 vCPUs (AMD EPYC).", "r²SCAN+rVV10 single point, 2 runs (56 atoms, 15 k-points, spin-polarised): 10 to 14 s each on 16 vCPUs (AMD EPYC).", "r²SCAN+rVV10 relaxation, 4 runs (56 atoms): from 22 s (12 k-points, 10 steps) to 49 s (80 k-points, 2 steps) on 16 vCPUs (AMD EPYC), summing to 2.1 min.", "r²SCAN+rVV10 single point with band energies, 2 runs (56 atoms, 20 k-points): 23 s (bands at 48 k-points) and 34 s (bands at 63 k-points) on 16 vCPUs (AMD EPYC).", "Together these used 58 vCPU-minutes."]}}